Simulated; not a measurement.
{"formula": "Ba2NdPaAs4", "space_group": "P2/m", "property": "refractive index and optical absorption", "method": {"name": "r²SCAN+rVV10 by independent particles, moved to HSE06's gap, without excitons, local fields, phonons or spin–orbit coupling", "program": "our DFT code", "known_error": "We have no test with 4f electrons held in the core, and in our tests on 54 other crystals with direct gaps over 1.2 eV, it missed the refractive index measured below the gap by 3% on average."}, "notes": ["The remaining notes are on the crystal's structure and ground state.", "Few compounds of Pa have been made, so a missing competing phase is likelier than usual.", "Nd is calculated as trivalent, with its 4f electrons held in the core, so their moment and levels are left out. Its PAW file is pslibrary's, regenerated with an added f projector that was set by agreement with VASP.", "Spin–orbit coupling, which is left out, splits the 5f bands of protactinium, and may change the band gap markedly."], "caution": "Some of these results are doubtful; see the notes after them.", "values": {"refractive_index_at_long_wavelengths": 3.64, "electronic_permittivity": 13.2, "refractive_index_at_589_nm": 3.36, "refractive_index_at_589_nm_by_polarisation": {"at 25° from a": 3.36, "at 44° from c": 3.21, "along b": 3.51}, "birefringence_at_long_wavelengths": 0.243, "birefringence_at_589_nm": 0.3, "abbe_number": null, "onset_of_direct_absorption_at_1_per_μm_eV": 0.64, "onset_above_band_gap_eV": 0.26, "onset_of_direct_absorption_at_10_per_μm_eV": 1.23, "direct_absorption_at_589_nm_per_μm": 36, "efficiency_of_an_ideal_solar_cell_0.5_μm_thick_by_direct_absorption_percent": 8.1}, "structure": {"cell": {"a": 7.504, "b": 4.364, "c": 7.868, "beta": 108.59}, "sites": [["Ba", "1a", 0, 0, 0], ["Ba", "1e", 0.5, 0.5, 0], ["Nd", "1f", 0, 0.5, 0.5], ["Pa", "1g", 0.5, 0, 0.5], ["As", "2m", 0.2537, 0, 0.7108], ["As", "2n", 0.2773, 0.5, 0.2942]], "relaxed_in": "r²SCAN+rVV10", "starting_structure": "a calculated one from the Alexandria database"}, "ground_state": {"method": "r²SCAN+rVV10", "program": "our DFT code", "energy_above_hull_meV_per_atom": 4, "magnetic_order_without_4f_moments": "none"}, "notes_on_the_results": {"notes": ["Every transition is moved up by 0.14 eV, which makes the least direct gap 0.50 eV, as in HSE06. The band gap in HSE06 is 0.38 eV, and without phonons nothing is absorbed between the two.", "The transition across r²SCAN+rVV10's least direct gap, at Γ, is weak: its Kane energy 2|p|²/m is 0.32 eV, as a mean over polarisations. The first transition at that point whose mean Kane energy is 1 eV or more lies 0.68 eV higher.", "Some polarisation reaches 1 per μm at 0.53 eV, and at 1.05 eV all of them do, a spread of 0.52 eV. The first polarisation lies along b and the last at 32° from a, 90° apart.", "Up to 8 eV, the mean ε₂, smoothed by 0.1 eV, has peaks of 11 at 2.1 eV and 9.5 at 5.7 eV.", "Light of 589 nm lies above the direct gap, so the index there is the real part of a complex one, which we haven't tested and which can change fast with the wavelength. The mean index doesn't rise from 656 nm to 486, where it is 3.53 and 2.94, so it has no Abbe number.", "Sunlight (AM1.5G) offers 67.1 mA/cm² above the band gap of 0.38 eV, of which a film 500 nm thick on a mirror, with no reflection at its front, absorbs 61.7 by direct transitions. With only the radiative loss of a perfect absorber with that gap, a film's efficiency would be 8.1%.", "With Pa, spin–orbit coupling could lower the edge by anything from almost nothing to about 1.2 eV, and no value from this spectrum is corrected for that. If p, d or f levels of Pa form a band edge, spin–orbit coupling mixes them, which can brighten a weak or forbidden transition, though not one that parity forbids, and can shrink the spread between polarisations. The 4f electrons of Nd are held in the core, so every transition from or to them is missing, and the real crystal can absorb light below these onsets. r²SCAN+rVV10 misplaces the f levels of Pa, so the transitions from or to them are unreliable.", "Spin–orbit coupling, which is left out, may take much of so narrow a gap or invert it, which would make this spectrum's edge false.", "The onsets share the error of HSE06's gap. We have no test on a narrow gap among heavy atoms with 4f electrons in the core, and in our tests on 56 compounds of Tl, Pb or Bi, HSE06 without spin–orbit coupling missed the measured gap by 0.5 eV on average, and was usually too wide.", "The remaining notes are on the crystal's structure and ground state.", "A further run in VASP shows that spin–orbit coupling may open, close or invert a gap in the ground state.", "In r²SCAN+rVV10, a gap as narrow as this crystal's is often half the real one, or less."]}, "run_times": {"this_property": ["Our DFT code, HSE06 single point with band energies, 2 runs (8 atoms, 54 k-points): 1.9 min (bands at 2 k-points) and 3.0 min (bands at 5 k-points) on 16 vCPUs.", "Our DFT code, r²SCAN+rVV10 single point with independent-particle optics (8 atoms, 140 k-points, 70-point k-mesh for the optics, 123 bands, k·p interpolation between the k-points): 87 s on 4 vCPUs (Intel Xeon).", "Our DFT code, r²SCAN+rVV10 single point with independent-particle optics (8 atoms, 140 k-points, 1 k-point for the optics, 39 empty bands): 61 s on 4 vCPUs (Intel Xeon).", "Together these used 88 vCPU-minutes."]}}